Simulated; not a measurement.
{"formula": "Co2FeAl", "space_group": "P4/mmm", "property": "optical response and colour of a metal", "method": {"name": "r²SCAN", "program": "dft", "known_error": "In our tests on 21 metals, its reflectance near 633 nm missed the measured one by 4 percentage points in the median, but by 19 to 28 in copper, TiN and AuAl₂, and in an earlier test by 38 in VN."}, "notes": ["The spectrum is that of independent particles, without local fields or spin–orbit coupling. The free electrons' damping isn't calculated, but taken as 0.1 eV. The transitions between bands are smeared by 0.1 eV, and their lifetimes, which would smooth peaks and dips, are left out.", "A reflectance is a flat surface's at normal incidence, and the colour is that of its mirror reflection in daylight. They and ε are means over polarisations. The film is free-standing and has that mean ε, and the sunlight is AM1.5G. The sphere is far smaller than the wavelength, and a value for a range is a mean over photon energy. The dip is the lowest clear local minimum from 390 to 750 nm, and its place is only rough.", "These are the figures of the magnetic order that is given, and can change much with that order. The plasma energy and colour can be far off if the moments are false.", "The lowest plasmon is taken as the first energy at which ε₁ rises through zero with an ε₂ under 2, or under 5 if that zero is sharp. The strongest peak of energy loss can lie far higher. Over 8 eV ε₁ often grazes zero, so the plasmon can be many eV wide, and another zero could have counted. Its energy hasn't been tested against measurement.", "The remaining notes are on the crystal's structure and ground state.", "r²SCAN puts the magnetic metals Cr, Fe and Co too low in energy beside many of their compounds, so one that has been made can seem unstable, most of all where that element is among its competing phases.", "r²SCAN can give a metal moments that are too large, or that the real one lacks, and can choose the wrong order."], "values": {"unscreened_plasma_energy_of_free_electrons_eV": 4.59, "least_unscreened_plasma_energy_over_polarisations_eV": 4.53, "polarisation_of_plasmon_and_onset": "none, as they are those of the mean ε", "lowest_plasmon_eV": 17.84, "interband_onset_eV": null, "reflectance_percent": {"450 nm": 54, "550 nm": 58, "633 nm": 57, "650 nm": 57}, "permittivity_at_633_nm": {"ε1": 4.2, "ε2": 28}, "dip_in_reflectance": {"wavelength_nm": 410, "reflectance_percent": 49}, "interband_ε2": {"0.5 eV": 34, "0.75 eV": 28, "1 eV": 22, "1.25 eV": 21, "1.5 eV": 21, "2 eV": 27, "3 eV": 15, "5 eV": 5.9}, "colour_CIELAB": {"L*": 80, "a*": -2, "b*": 4, "C*": 4}, "sunlight_absorbed_by_an_opaque_piece_percent": 44, "daylight_through_a_10_nm_film_percent": 18, "width_of_hyperbolic_range_eV": 0.0, "absorption_of_a_small_sphere_in_water_um2_per_um3": {"400 to 700 nm": 13, "700 to 1350 nm": 5.3}, "mean_interband_ε2_from_800_to_2500_nm": 25}, "structure": {"cell": {"a": 3.983, "c": 2.865}, "sites": [["Co", "2e", 0, 0.5, 0.5], ["Fe", "1a", 0, 0, 0], ["Al", "1c", 0.5, 0.5, 0]], "relaxed_in": "r²SCAN", "starting_structure": "a calculated one from the Open Quantum Materials Database"}, "ground_state": {"method": "r²SCAN", "program": "dft", "energy_above_hull_meV_per_atom": 31, "magnetic_order": "ferromagnetic"}, "notes_on_the_results": {"notes": ["The free electrons' plasma energy is 4.59 eV (4.5 across c and 4.7 along c). The mean ε₁ first rises through zero at 1.03 eV, but with an ε₂ of 24 that is too damped to count as a plasmon. The lowest zero that is sharp, or has little loss, is the plasmon at 17.84 eV.", "Up to 8 eV, the mean ε₂ of the transitions between bands has local peaks of 36 at 0.6 eV, 28 at 1.9 eV and 8.1 at 6.6 eV. It is already over 1 at 0.3 eV, the lowest energy that is looked at, so no onset is given. A clear window, in which it stays under 1 just above the plasmon, is looked for only where the plasmon lies under 5 eV.", "At 633 nm, depending on the polarisation, it reflects 56% across c and 60% along c, a contrast of 4 points.", "Between 0.5 and 5 eV, a small sphere of it in water absorbs with its most prominent peak at 4.88 eV, where its cross-section for each volume is 73 μm² per μm³ and ε is −1.5 + 6.4i for the polarisation that absorbs most. The sphere's plasmon needs ε₁ near −3.5 and a small ε₂.", "From 4.91 eV to 5.61 eV, ε₁ is negative for one polarisation and positive for another, and that is the widest of several such stretches. But to count as hyperbolic it has to be larger in size than ε₂ in both, and no such range is 0.05 eV wide. Within that stretch it comes nearest at 5.04 eV, where ε is −0.93 + 6.1i across c and 0.48 + 5.7i along c.", "The remaining notes are on the crystal's structure and ground state.", "The crystal lies 31 meV per atom above another structure of this formula, one from the Materials Project in space group Fm-3m."]}, "run_times": {"this_property": ["r²SCAN single point with independent-particle optics (4 atoms, 4,608 k-points, 31 empty bands, spin-polarised): 9.7 min on 4 vCPUs (AMD EPYC)."]}}